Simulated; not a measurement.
{"formula": "Rb7Au4H", "space_group": "C2/m", "property": "band gap", "method": {"name": "HSE06, without phonons or spin–orbit coupling", "program": "dft", "known_error": "In our tests HSE06 closed several narrow gaps, of up to 0.3 eV, and an optical one of 0.75 eV. A zero can also be false where the real crystal has a lower symmetry."}, "values": {"band_gap_eV": 0.0, "band_gap_with_spin_orbit_eV": null}, "structure": {"cell": {"a": 21.745, "b": 5.246, "c": 8.691, "beta": 107.31}, "sites": [["Rb", "2a", 0, 0, 0], ["Rb", "4i", 0.2164, 0, 0.6634], ["Rb", "4i", 0.3755, 0, 0.0668], ["Rb", "4i", 0.435, 0, 0.6356], ["Au", "4i", 0.0524, 0, 0.6421], ["Au", "4i", 0.1679, 0, 0.2447], ["H", "2b", 0, 0.5, 0]], "relaxed_in": "r²SCAN", "starting_structure": "a calculated one from the Alexandria database"}, "ground_state": {"method": "r²SCAN", "program": "dft", "energy_above_hull_meV_per_atom": 34, "band_gap_eV": 0.0, "band_gap_with_spin_orbit_eV": 0.0, "magnetic_order": "none"}, "notes_on_the_results": {"notes": ["HSE06 with spin–orbit coupling wasn't run, since so plain a metal would have no gap with it either."]}, "run_times": {"this_property": ["HSE06 single point with band energies (12 atoms, 36 k-points, bands at 9 k-points): 44 s on 32 vCPUs (Intel Xeon)."]}}